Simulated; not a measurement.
{"property": "how strain changes a hop's barrier", "host": "bixbyite Y2O3", "formula": "Y2O3", "defect": "Cl on a site of O paired with a vacancy of O", "symbol": "Cl_O–v_O", "method": "Plane-wave PAW DFT, in a supercell of 160 sites with one k-point away from Γ, Gaussian smearing of 0.01 eV and no symmetry, at 0 K and without vibrations, dispersion or spin–orbit coupling. The starts are the lowest form and the highest saddle of the lowest path for long-range travel that a search with elastic bands had found in r²SCAN, without strain and with an older build. That path keeps the vacancy within 4.7 Å of the guest. r²SCAN relaxed the atoms to 0.005 eV/Å without strain, and to 0.01 at each strain of the series. The saddle, to twice those forces, came from a minimum-mode search that tested its curvature and order once but not its ends, and was mostly followed by relaxations across that mode and our own Newton steps along it. HSE06 and PBEsol each moved the atoms again, without strain. Each method has its own lattice and elastic constants, and its cutoff's middle is 570 eV in r²SCAN, 510 eV in HSE06 and 510 eV in PBEsol. Each relaxed cell was searched for lower electronic states. A strained one starts from the unstrained structure and magnetic order, so another form may come lower under strain. Dipoles come from the stress less the perfect supercell's, averaged over the defect's own symmetry. Charged formation energies have Kumagai and Oba's correction, with r²SCAN's static permittivity and its slope in the strain. Their dipoles take the band edge's own slope, in place of the program's estimated offset. A barrier is a plain difference of energies.", "known_error": "This kind missed its check against measurements. The main methods missed five measured migration volumes, all small, by 93% of their mean size on average. Only one was in a host with a gap, germanium, where r²SCAN has the right sign but over twice the size. No saddle's anisotropy was checked. A migration volume can depend on the supercell's size, mostly in oxides and Ge. In r²SCAN a larger supercell changed 13 of 77 migration volumes by over 10% and 0.5 Å³, with a median of 19% among those. Ten of them were among the 32 in oxides, and two among the five in Ge.", "definitions": "Strain and stress are positive in tension. The conventional cell's a lies along x and its b in the plane of x and y, and tensors are listed as xx, yy, zz, yz, xz and xy. The elastic dipole is minus the formation energy's slope in the strain, with the atoms' chemical potentials fixed. The relaxation volume is that energy's slope in the pressure, where 1 Å³ is 6.24 meV/GPa. It's the crystal's change of volume at a fixed number of sites. An atom's listed neighbours are only its nearest, and may leave out bonds that are over about a tenth longer. So these volumes and the series leave out the new site that a vacancy's atom may take elsewhere, which its formation volume and enthalpy would include. A charged defect's values depend on where its electrons go, and have the Fermi level tied to the valence band's top unless they name the conduction band. Where a strain splits either edge, dipoles and slopes take its mean. The barrier is the saddle's energy over the lowest form's, which needn't lie beside it, and leaves out the defect's formation. The migration dipole is the saddle's less the mean over the lowest form's orientations, and a positive migration volume means that pressure raises the barrier. Under biaxial strain the crystal is a film on the named plane with a free face, and under uniaxial stress a bar along the named direction with free sides, both by linear elasticity. Slopes are for the printed orientation under each equivalent plane or direction. The series takes at each sign the one that lowers the energy most, as if the defect could turn, and does so for the form and the saddle separately, so it gives the easiest copy of this hop, which needn't be enough for long-range travel. The barrier's slopes hold only while a strain splits the lowest form's orientations by less than kT.", "notes": ["Another saddle on the path lay within 0.15 eV of this one, and could become the highest under strain.", "Another path's top lay within 0.15 eV of this saddle, and could come lower under strain.", "This charge needn't be the stable one at a given Fermi level."], "host_crystal": {"space_group": "Ia-3", "a_b_c_Å": {"r²SCAN": [10.609, 10.609, 10.609], "HSE06": [10.587, 10.587, 10.587], "PBEsol": [10.544, 10.544, 10.544]}, "volume_per_atom_Å3": {"r²SCAN": 14.93, "HSE06": 14.83, "PBEsol": 14.65}, "bulk_modulus_GPa": {"r²SCAN": 149, "HSE06": 149, "PBEsol": 149}, "elastic_constants_in_r²SCAN_GPa": {"C11": 223, "C12": 112, "C44": 75}, "band_gap_eV": {"r²SCAN": 4.67, "HSE06": 5.69, "PBEsol": 4.12}, "gap_under_pressure_meV_per_GPa": {"r²SCAN": 27.2, "HSE06": 28.9, "PBEsol": 25.6}}, "lowest_form": {"charge": 3, "net_spin_μB": 0, "structure_in_r²SCAN": {"point_group_within_0.1_Å": "2", "in_words": "One Cl lies between the sites, with 1 Y at 2.53 Å, 2 O at 2.95 Å and 4 Y at 2.99 to 3.03 Å. A site of O, which in the perfect crystal has 4 neighbours at a mean 2.28 Å, is empty, with 4 Y at 2.49 to 2.63 Å from its middle. A second has the same distances. The host's other largest moves are Y by 0.50 Å.", "nearest_atoms_Å": ["Cl 0.27 0.00 0.00", "Y 1.39 -2.77 -0.10", "Y 1.39 2.77 0.10", "Y -1.49 2.76 -2.40", "Y -1.49 -2.77 2.40", "Y 1.41 -0.23 2.80", "Y 1.41 0.23 -2.80", "Y -2.25 0.00 0.00", "O 2.39 -1.34 -1.55", "O 2.39 1.34 1.56"]}, "Bader_charges_and_volumes_in_r²SCAN": "Cl -0.82 e and 27.8 Å³; the perfect host's O -1.47 e and 16.2 Å³; the perfect host's Y +2.21 e and 12.9 Å³", "elastic_dipole_eV": {"r²SCAN": [17.6, 11.5, 9.9, 4.4, 0.0, 0.0], "HSE06": [17.7, 11.6, 10.0, 4.3, 0.0, 0.0], "PBEsol": [17.1, 11.1, 9.6, 4.0, 0.0, 0.0]}, "relaxation_volume_Å3": {"r²SCAN": 14.0, "HSE06": 14.1, "PBEsol": 13.6}, "relaxation_volume_with_the_Fermi_level_at_the_conduction_band_Å3": {"r²SCAN": 27.0, "HSE06": 28.0, "PBEsol": 25.9}}, "saddle": {"charge": 3, "net_spin_μB": 0, "structure_in_r²SCAN": {"point_group_within_0.1_Å": "1", "in_words": "One Cl has 4 Y at 2.54 to 2.76 Å and 4 O at 2.87 to 3.04 Å, and lies 0.37 Å from a site of O, which in the perfect crystal has 4 neighbours at a mean 2.28 Å. One O lies between the sites, with 2 Y at 2.11 to 2.12 Å. A site of O, which in the perfect crystal has 4 neighbours at a mean 2.28 Å, is empty, with 4 Y at 2.37 to 2.51 Å from its middle. A site of O, which in the perfect crystal has 4 neighbours at a mean 2.28 Å, is empty, with 4 Y at 2.34 to 2.63 Å from its middle. The host's other largest moves are Y by 0.53 Å, Y by 0.38 Å and Y by 0.33 Å.", "nearest_atoms_Å": ["O -0.11 -0.60 -0.32", "Cl 0.10 2.17 0.64", "Y 1.79 0.32 -0.18", "Y -1.20 -2.42 -0.18", "Y -1.46 0.50 -3.23", "Y -1.52 0.45 2.06", "Y 1.36 -1.98 -2.89", "Y 1.38 -2.74 2.54", "Y -1.98 3.25 -0.36", "Y 1.51 2.87 2.69", "O -0.21 4.27 -1.28", "O 2.89 1.55 1.27", "O -0.16 1.47 3.59"]}, "Bader_charges_and_volumes_in_r²SCAN": "Cl -0.78 e and 23.4 Å³; O -1.46 e and 20.4 Å³", "elastic_dipole_eV": {"r²SCAN": [22.6, 18.3, 13.0, 0.3, 3.3, -3.9], "HSE06": [23.3, 18.6, 13.6, -0.1, 3.2, -4.2], "PBEsol": [21.8, 17.6, 12.7, 0.4, 3.2, -3.9]}, "relaxation_volume_Å3": {"r²SCAN": 19.3, "HSE06": 19.9, "PBEsol": 18.7}, "relaxation_volume_with_the_Fermi_level_at_the_conduction_band_Å3": {"r²SCAN": 32.4, "HSE06": 33.8, "PBEsol": 31.0}}, "hop": {"largest_moves_between_its_ends": "O by (0.3, -0.3, 2.5) Å", "barrier_eV": {"r²SCAN": 1.81, "HSE06": 1.79, "PBEsol": 1.68}, "migration_dipole_eV": {"r²SCAN": [9.7, 5.3, 0.1, 0.3, 3.3, -3.9], "HSE06": [10.2, 5.5, 0.6, -0.1, 3.2, -4.2], "PBEsol": [9.3, 5.0, 0.1, 0.4, 3.2, -3.9]}, "migration_volume_Å3": {"r²SCAN": 5.4, "HSE06": 5.8, "PBEsol": 5.2}, "slopes_of_the_barrier": {"meV_per_%_of_biaxial_strain": {"(0 0 1)": {"r²SCAN": -149, "HSE06": -152, "PBEsol": -142}, "(0 1 0)": {"r²SCAN": -45, "HSE06": -54, "PBEsol": -42}, "(1 0 0)": {"r²SCAN": 44, "HSE06": 39, "PBEsol": 43}}, "meV_per_%_of_strain_under_uniaxial_stress": {"[1 1 0]": {"r²SCAN": -13, "HSE06": -11, "PBEsol": -11}, "[1 -1 0]": {"r²SCAN": -107, "HSE06": -111, "PBEsol": -103}, "[1 0 -1], [0 1 -1]": {"r²SCAN": 21, "HSE06": 16, "PBEsol": 22}, "[1 0 1]": {"r²SCAN": -57, "HSE06": -60, "PBEsol": -56}, "[0 1 1]": {"r²SCAN": 14, "HSE06": 17, "PBEsol": 13}}}, "classical_rates_with_an_assumed_prefactor_of_1e13_per_s": {"at_400_°C": {"log10_of_hops_per_s": {"r²SCAN": -0.6, "HSE06": -0.4, "PBEsol": 0.4}, "factor_at_1_GPa_of_pressure": {"r²SCAN": 0.56, "HSE06": 0.53, "PBEsol": 0.57}, "range_of_the_methods_in_decades": 1.0}}}, "agreement_of_the_methods": "Each of the defect's volumes and slopes has 3 methods. Of the 13 that aren't close to zero, they agree on every sign, and their range is a median 8% of the largest size.", "series_in_r²SCAN": {"hydrostatic_pressure": {"volume_change_%": [-1.5, 0.0, 1.5], "pressure_GPa": [2.31, 0.0, -2.16], "lowest_form": {"mean_distance_from_Cl_to_its_1_nearest_Y_Å": [2.515, 2.527, 2.538], "mean_distance_from_an_empty_site_of_O_to_its_neighbours_Å": [2.518, 2.535, 2.552]}, "saddle": {"mean_distance_from_Cl_to_its_4_nearest_Y_Å": [2.62, 2.632, 2.643], "mean_distance_from_an_empty_site_of_O_to_its_neighbours_less_any_that_has_left_its_site_Å": [2.45, 2.47, 2.49]}, "barrier_eV": [1.884, 1.814, 1.734]}, "biaxial_strain_on_(0 0 1)_unless_another_is_named": {"strain_%": [-2.0, -1.0, 0.0, 1.0, 2.0], "stress_GPa": [-4.7, -2.29, 0.0, 2.16, 4.2], "volume_change_per_unit_strain": 0.99, "lowest_form": {"plane": ["(1 0 0)", "(1 0 0)", null, "(0 0 1)", "(0 0 1)"], "mean_distance_from_Cl_to_its_1_nearest_Y_Å": [2.528, 2.527, 2.527, 2.538, 2.55], "mean_distance_from_an_empty_site_of_O_to_its_neighbours_Å": [2.518, 2.526, 2.535, 2.547, 2.559]}, "saddle": {"plane": ["(1 0 0)", "(1 0 0)", null, "(0 0 1)", "(0 0 1)"], "mean_distance_from_Cl_to_its_4_nearest_Y_Å": [2.622, 2.627, 2.632, 2.641, 2.651], "mean_distance_from_an_empty_site_of_O_to_its_neighbours_less_any_that_has_left_its_site_Å": [2.442, 2.455, 2.47, 2.481, 2.492]}, "barrier_eV": [1.906, 1.861, 1.814, 1.723, 1.626]}, "uniaxial_stress_along_[1 1 0]_unless_another_is_named": {"strain_%": [-1.0, 0.0, 1.0], "stress_GPa": [-1.81, 0.0, 1.76], "volume_change_per_unit_strain": 0.4, "lowest_form": {"direction": ["[0 1 -1]", null, "[1 1 0]"], "mean_distance_from_Cl_to_its_1_nearest_Y_Å": [2.529, 2.527, 2.531], "mean_distance_from_an_empty_site_of_O_to_its_neighbours_Å": [2.532, 2.535, 2.54]}, "saddle": {"direction": ["[1 0 -1]", null, "[1 -1 0]"], "mean_distance_from_Cl_to_its_4_nearest_Y_Å": [2.631, 2.632, 2.64], "mean_distance_from_an_empty_site_of_O_to_its_neighbours_less_any_that_has_left_its_site_Å": [2.465, 2.47, 2.477]}, "barrier_eV": [1.879, 1.814, 1.733]}}, "run_times": ["r²SCAN relaxation and search for lower states of the perfect supercell, in the DFT code (160 atoms): 117 s on 16 vCPUs (AMD EPYC).", "r²SCAN relaxation and search for lower states, in the DFT code (159 atoms): 137 s on 16 vCPUs (AMD EPYC).", "r²SCAN relaxations and searches for lower states under strain of the perfect supercell, in the DFT code, 7 runs (160 atoms): 215 to 550 s each on 16 vCPUs (AMD EPYC).", "r²SCAN relaxations and searches for lower states under strain, in the DFT code (159 atoms): 1,645 s on 16 vCPUs (AMD EPYC).", "r²SCAN saddle search and search for lower states, in the DFT code (159 atoms): 755 s on 16 vCPUs (Intel Xeon).", "r²SCAN saddle searches and searches for lower states under strain, in the DFT code (159 atoms): 1,585 s on 16 vCPUs (Intel Xeon).", "HSE06 relaxation and search for lower states of the perfect supercell, in the DFT code (160 atoms): 39 s on one H200.", "HSE06 relaxation and search for lower states, in the DFT code (159 atoms): 35 s on one H200.", "HSE06 saddle search and search for lower states, in the DFT code (159 atoms): 41 s on one H200.", "PBEsol relaxation and search for lower states of the perfect supercell, in the DFT code (160 atoms): 136 s on 8 vCPUs (AMD EPYC).", "PBEsol relaxation and search for lower states, in the DFT code (159 atoms): 150 s on 8 vCPUs (AMD EPYC).", "PBEsol saddle search and search for lower states, in the DFT code (159 atoms): 141 s on 8 vCPUs (AMD EPYC)."]}